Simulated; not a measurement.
{"formula": "Ga3AlAs4", "space_group": "P-43m", "property": "a dopant's or impurity's charge states, levels and formation energy", "of": {"defect": "interstitial Na"}, "series": ["Guests between the atoms in Ga3AlAs4 (P-43m)", "Na between the atoms in different crystals"], "results": {"r²SCAN": {"method": {"name": "r²SCAN supercell at one k-point, searched from several starting structures in PBEsol, corrected for its size, and set against HSE06's band edges, with the energies of the states that are stable or nearly so from a larger supercell of 96 atoms at four k-points", "program": "VASP 6.6.1 for the supercells and the alignment of the band edges, and our DFT code for the host's permittivities, gap in HSE06 and competing phases, with our own scripts for the search, the relaxations and the size correction", "known_error": "As it's run here, against 10 measured levels of interstitials (all in Si or Ge), this method was 0.08 eV off on average, or 7% of the gap (18% at worst), where guessing mid-gap is 27% off. Any that it didn't find in the gap (2) count as at its edge. That passed our mark. The tests of the method as it's run here weren't blind: the calculation, and our rules for which values count, were refined after results on those cases had been seen, though nothing was fitted to them. Formation energies were checked only for 8 interstitial 3d metals in Si, and were 0.43 eV (16%) from measured ones on average, and mostly too low.", "formation_energies": "They are VASP's, all raised by 0.03 eV, which is our DFT code's difference from it on single points at a charge of +1, each with its own elements. That is because VASP's PAW files here are lighter."}, "values": {"host_band_gap_in_HSE06_eV": 1.67, "stable_charges": [1, 0], "transition_levels": [{"charges": "+1/0", "rests_on": "a hydrogen-like model with r²SCAN's band mass", "above_valence_band_eV": 1.66, "below_conduction_band_eV": 0.01, "kind": "shallow donor"}], "formation_energy_with_fermi_level_at_valence_band_top_eV": {"+1": 0.49, "0": 2.16}, "formation_energy_with_fermi_level_in_mid_gap_eV": 1.33, "growth_for_these_energies": {"favours_the_defect": "most", "chemical_potentials_from_elements_at_0_K_eV": {"Na": -0.63}, "in_equilibrium_with": ["solid NaGa₄ from the Materials Project", "solid GaAs from the Materials Project", "solid AlAs from the Materials Project", "solid Na₃Al₂As₃ (structure by analogy)"]}}, "bader_charges": {"method": "Bader's partition of r²SCAN's density in our DFT code, on VASP's structures and spins, in units of e. They are usually much smaller than formal charges.", "by_the_cell's_charge": {"+1": {"guest": 0.79, "nearest_neighbours": [{"element": "Ga", "count": 3, "mean_charge": 0.7, "in_the_perfect_crystal": 0.77}, {"element": "Al", "count": 1, "mean_charge": 2.04, "in_the_perfect_crystal": 2.1}, {"element": "As", "count": 6, "mean_charge": -1.13, "in_the_perfect_crystal": -1.1}]}}}, "second_code": {"method": "Our DFT code repeated the stable states in r²SCAN as single points on VASP's structures and spins, with its own PAW files and its own energies of the elements. It then searched each for a lower electronic state, with the spin free and the atoms held. The structures, the band edges, any change in a larger supercell and any hydrogen-like estimate are taken from the first calculation, so those aren't checked.", "formation_energy_from_the_elements_in_mid_gap": {"VASP_eV": 0.67, "dft_eV": 0.7, "difference_as_percent": 4.8}, "search_by_charge": {"+1": "It found no state more than 0.05 eV lower."}}}, "HSE06": {"method": {"name": "HSE06 supercell at one k-point, with the atoms relaxed from where r²SCAN left them after a search in PBEsol, and corrected for its size, with r²SCAN's changes of energy in a larger supercell of 96 atoms at four k-points", "program": "Our DFT code, after the semilocal runs in VASP 6.6.1, with our own scripts for the search, the relaxations and the size correction", "known_error": "As it's run here, against 9 measured levels of interstitials (all in Si or Ge), this method was 0.13 eV off on average, or 12% of the gap (28% at worst), where guessing mid-gap is 26% off. Any that it didn't find in the gap (2) count as at its edge. That missed our pass mark, since it lacked over a fifth of the levels. It gave no value for 1 more. The tests of the method as it's run here weren't blind: the calculation, and our rules for which values count, were refined after results on those cases had been seen, though nothing was fitted to them."}, "values": {"host_band_gap_eV": 1.67, "stable_charges": [1, 0], "transition_levels": [{"charges": "+1/0", "rests_on": "a hydrogen-like model with r²SCAN's band mass", "above_valence_band_eV": 1.67, "below_conduction_band_eV": 0.0, "kind": "shallow donor"}]}}, "DD-RSH-CAM": {"method": {"name": "DD-RSH-CAM supercell at one k-point, with the atoms relaxed from where r²SCAN left them after a search in PBEsol, and corrected for its size, with r²SCAN's changes of energy in a larger supercell of 96 atoms at four k-points", "program": "Our DFT code, after the semilocal runs in VASP 6.6.1, with our own scripts for the search, the relaxations and the size correction", "known_error": "As it's run here, against 9 measured levels of interstitials (all in Si or Ge), this method was 0.23 eV off on average, or 20% of the gap (54% at worst), and mostly too high, where guessing mid-gap is 26% off. Any that it didn't find in the gap (2) count as at its edge. That missed our pass mark, since it lacked over a fifth of the levels. It gave no value for 1 more. The tests of the method as it's run here weren't blind: the calculation, and our rules for which values count, were refined after results on those cases had been seen, though nothing was fitted to them."}, "values": {"host_band_gap_eV": 1.89, "stable_charges": [1, 0], "transition_levels": [{"charges": "+1/0", "rests_on": "a hydrogen-like model with r²SCAN's band mass", "above_valence_band_eV": 1.89, "below_conduction_band_eV": 0.0, "kind": "shallow donor"}]}}}, "agreement": "The functionals r²SCAN, HSE06 and DD-RSH-CAM agree that this defect can turn positive (a donor level), and that it is stable at a charge of +1 and 0. A level counts here however deep it is, and needn't dope the crystal. The one level that can be compared is (+1/0): r²SCAN, HSE06 and DD-RSH-CAM make it shallow by the same hydrogen-like model, and differ by 1% of the gap. These results aren't independent: the hybrids start from r²SCAN's structures and spins, or from each other's, and try no other charge, and r²SCAN takes HSE06's band edges.", "formation_energy_from_the_elements_in_mid_gap": {"about": "The guest comes from its element at 0 K, and any atom that it replaces returns to its own, so no compound limits their chemical potentials. The Fermi level is in the middle of HSE06's gap, and each method has its own lowest charge there. The elements have r²SCAN's structures and magnetic orders in each method, but for weak moments and moves worth under 0.05 eV, and any change that r²SCAN found in a larger supercell is added in each. Unless it's noted otherwise, the r²SCAN and rev-vdW-DF2 values are VASP's, shifted by our DFT code's difference from it on single points in r²SCAN. The HSE06 value comes from the same code and supercells as its levels, with no dispersion forces. The rev-vdW-DF2 value comes from single points in VASP on r²SCAN's structures and spins, at each charge within 0.5 eV of the lowest in r²SCAN. HSE06's and rev-vdW-DF2's formation energies haven't been checked against measurements.", "r²SCAN": {"program": "VASP, shifted towards our DFT code", "charge": 1, "energy_eV": 0.7}, "HSE06": {"program": "our DFT code", "charge": 1, "energy_eV": 0.84, "by_charge_with_fermi_level_at_valence_band_top_eV": {"+1": 0.01}}, "rev-vdW-DF2": {"program": "VASP, shifted towards our DFT code", "charge": 1, "energy_eV": 0.84}, "agreement": {"on_the_sign": "they agree", "spread_eV": 0.14, "spread_as_percent_of_the_mean_size": 18}}, "explaining_quantities": {"about": "These are for the first supercell, and the charges that came out stable, except those whose energy is only an estimate. Each functional relaxes from the last one's structure, and stops once it's predicted to gain under 8 meV more (16 in r²SCAN, after its first step), so distances may be a few hundredths of an Å off its own minimum, or still the last one's. One k-point can split bonds that should be equal, by as much as 6% for a soft centre in a narrow gap, and so a splitting of that size doesn't show a real distortion. A guest's move off its site may be false too. Orbitals are Kohn–Sham ones at the supercell's one k-point, which misses the band edges, and count from that functional's own valence-band top with no correction for the cell's charge, so they aren't transition levels. The nearest atoms needn't all be bonded.", "host_band_edges_on_r²SCAN's_structure_with_the_mean_potentials_aligned": {"r²SCAN": {"valence_band_top_eV": 0.0, "conduction_band_bottom_eV": 1.28}, "HSE06": {"valence_band_top_eV": -0.18, "conduction_band_bottom_eV": 1.49}}, "host_static_permittivity_in_r²SCAN_principal_values": [12.6, 12.6, 12.6], "r²SCAN": {"moments_and_shares": "within VASP's atomic spheres", "by_charge": {"+1": {"no_atom_moved_in_this_functional": true, "nearest_atoms_Å": {"Ga": [2.63, 2.64, 2.65], "Al": [2.7], "As": [2.82, 2.83, 2.84, 2.86, 2.87, 2.88]}, "largest_move_of_a_host_atom_Å": 0.21, "the_cell's_moment_μB": 0, "highest_filled_orbital": {"eV": -0.68, "percent_on_the_guest": 0}, "lowest_empty_orbital": {"eV": 1.85, "percent_on_the_guest": 0}}}}, "HSE06": {"moments_and_shares": "Hirshfeld's and Voronoi's, in our DFT code", "by_charge": {"+1": {"no_atom_moved_in_this_functional": true, "nearest_atoms_Å": {"Ga": [2.63, 2.64, 2.65], "Al": [2.7], "As": [2.82, 2.83, 2.84, 2.86, 2.87, 2.88]}, "largest_move_of_a_host_atom_Å": 0.21, "the_cell's_moment_μB": 0, "highest_filled_orbital": {"eV": -0.72, "percent_on_the_guest": 0}, "lowest_empty_orbital": {"eV": 2.19, "percent_on_the_guest": 1}}}}, "DD-RSH-CAM": {"moments_and_shares": "Hirshfeld's and Voronoi's, in our DFT code", "by_charge": {"+1": {"no_atom_moved_in_this_functional": true, "nearest_atoms_Å": {"Ga": [2.63, 2.64, 2.65], "Al": [2.69], "As": [2.83, 2.83, 2.84, 2.86, 2.87, 2.87]}, "largest_move_of_a_host_atom_Å": 0.21, "the_cell's_moment_μB": 0, "highest_filled_orbital": {"eV": -0.7, "percent_on_the_guest": 0}, "lowest_empty_orbital": {"eV": 2.23, "percent_on_the_guest": 1}}}}}, "structure": {"host": {"relaxed_in": "r²SCAN", "relaxed_by": "our DFT code", "cell": {"a": 5.671}, "sites": [["Ga", "3c", 0, 0.5, 0.5], ["Al", "1a", 0, 0, 0], ["As", "4e", 0.2498, 0.2498, 0.2498]], "starting_structure": "an ordered model of a disordered alloy, made by putting other elements into a structure from the Materials Project or the Crystallography Open Database and relaxing it with the learned potential PET-OMat"}, "defect_in_r²SCAN": {"supercell_vectors_Å": [[-5.671, -5.671, 5.671], [-5.671, 5.671, 5.671], [-5.671, 0.0, -11.342]], "the_16_nearest_atoms_from_the_guest_by_charge_Å": {"+1": [["Ga", -1.5, -1.56, 1.5], ["Ga", -1.5, 1.51, -1.57], ["Ga", 1.57, 1.51, 1.5], ["Al", 1.57, -1.54, -1.56], ["As", -2.82, -0.03, -0.04], ["As", 0.05, -0.03, 2.83], ["As", 0.04, 2.84, -0.04], ["As", 0.05, -2.86, -0.04], ["As", 0.03, -0.03, -2.87], ["As", 2.88, -0.03, -0.02], ["Ga", -1.36, 1.38, 4.24], ["Ga", -4.25, 1.39, 1.36], ["Ga", -1.37, 4.26, 1.37], ["Al", -4.22, -1.44, -1.47], ["Al", 1.47, -1.44, 4.23], ["Ga", -1.38, -4.26, -1.46]]}}}, "notes": {"on all the methods": ["Charges from +1 to −1 were calculated, in a supercell of 48 atoms whose images lie 9.8 Å apart. There, at one mean-value k-point, away from Γ, VASP relaxed 38 defect structures with PBEsol, and then, with r²SCAN, the best at each charge that the defect held. A relaxation stops, often at its first step in the second functional, once it is predicted to gain under 4 meV more in the first or 8 meV in the second (16 after its first step), and that gain is counted. One that runs out of steps may have up to 50 meV left. The size correction (after Kumagai and Oba) uses a static permittivity of 12.6. Of the structures in PBEsol, 24 began from random places, at a charge of +1. An earlier best structure at each such charge was also relaxed further in PBEsol, towards a tolerance of 0.2 meV. Where PBEsol left other forms near the best there, the lowest few were relaxed in r²SCAN too. That stage found no clearly lower state that is counted.", "Only its likeliest places and some random ones were calculated, so a lower one may have been missed.", "A guest that takes a host atom's site, and leaves that atom between the others, can count as this defect too, but the search often misses such forms. The values aren't compared with those of the two as separate defects, which may cost less.", "Only the nearest neighbours are listed, so longer bonds may be left out.", "Every value leaves out spin–orbit coupling, which in r²SCAN narrows the host's gap by 0.10 eV (8%).", "The host was relaxed with its symmetry kept. On a coarser k-mesh that both codes took, VASP's gap with the supercell's PAW files differs from our DFT code's in HSE06 by −0.017 eV (−1.0%), and in DD-RSH-CAM by −0.084 eV (−4.5%). The conduction-band bottom is set by our DFT code's gap, so depths below it from VASP's cells would change by as much against VASP's own.", "DD-RSH-CAM's share of exact exchange comes from the electronic permittivity in r²SCAN, and wasn't made self-consistent. Fitted to the screening in the random-phase approximation on r²SCAN's bands, its inverse range is 1.20 Å⁻¹.", "The search can still miss a lower structure. In 91 settled defects of a random sample, twelve further random starting structures at each charge that they held lowered the least energy at some Fermi level by over 0.1 eV in 11, in r²SCAN's first supercell. The median of those falls was 0.4 eV (17% of the gap), and the largest 1.9 eV. Counting unstable charges too, 27 of 424 states fell by over 0.1 eV. This record's search had one more round than was tested there, and how often that still misses a structure wasn't measured.", "To scale any error here, 0.1 eV is 6% of this crystal's gap in HSE06. The tests and other runs of ours that the methods' notes cite mostly used earlier builds of the programs."], "on r²SCAN": ["Aligned by the mean electrostatic potential, HSE06's valence-band top lies 0.18 eV below r²SCAN's, and its conduction-band bottom 0.21 eV above r²SCAN's, whose gap is 1.28 eV with the supercell's settings. Unless it is said below, a deep level stays put while those edges move, so its depth changes by that edge's shift.", "With r²SCAN, VASP also relaxed the states that are stable or nearly so in a larger supercell, of 96 atoms whose images lie 13.9 Å apart, and corrected them likewise. That changed their energies by 0.00 eV at +1. In that cell they and the perfect crystal were last relaxed with four k-points in place of one, which by itself changed their energies by up to 0.01 eV. The results include those changes, while the structures are the first cell's. Any other charge takes the change of the nearest one that was repeated. Counting from the valence-band top, the first cell alone gave (+1/0) shallow, under 0.01 eV from the conduction-band bottom by a hydrogen-like model.", "The level (+1/0) is shallow: no deeper state of its electron was found by a search that began in PBEsol, and a hydrogen-like model with a calculated band mass of 0.099 free-electron masses binds it by under 0.01 eV.", "At a charge of +1, it has 3 Ga at 2.64 Å, 1 Al at 2.70 Å and 6 As at 2.82 to 2.88 Å.", "These energies put the crystal 3 meV per atom above its competing phases of other formulas, which is within the functional's error, so it is taken as level with them, which narrows the chemical potentials' range or fixes them. From its element at 0 K, whatever else that would form, it costs 0.63 eV less.", "The chemical potentials rest on energies at 0 K in r²SCAN, by our DFT code, of the elements, the host and any competing phases, each relaxed within its symmetry and searched for lower magnetic states in small cells. Those phases were picked from lists of known and predicted crystals by earlier calculations and learned potentials' estimates, so one may have been missed. Unmeasured cells that seem to be only the host with a little of the guest weren't counted.", "The potentials depend on a compound of which our lists have no measured structure. If it isn't really so stable, the defect would usually cost less."], "on HSE06": ["Our DFT code then relaxed the perfect cell and two of the defect's structures in HSE06, on the same lattice. The perfect cell's atoms hardly moved. The valence-band top and the gap of 1.67 eV are HSE06's by our DFT code for the crystal's own cell, whose atoms were relaxed likewise, but on a k-mesh and with its symmetry kept. That hardly changed the gap.", "At each structure's end our DFT code searched for a lower electronic state, with the net spin free. The atoms were held in that search, so it can miss a state that is lower only once they have moved. For the states that count it found none more than 0.03 eV lower.", "With r²SCAN, VASP also relaxed the states that are stable or nearly so in a larger supercell, of 96 atoms whose images lie 13.9 Å apart, and corrected them likewise. That changed their energies by 0.00 eV at +1. In that cell they and the perfect crystal were last relaxed with four k-points in place of one, which by itself changed their energies by up to 0.01 eV. HSE06 wasn't run in that cell, and its energies at those charges are given the same changes. Any other charge takes the change of the nearest one that was repeated.", "As the Fermi level rises through the gap, the defect's charge goes from +1 to 0. (+1/0) is shallow: no deeper state of its electron was found, and a hydrogen-like model with a calculated band mass of 0.099 free-electron masses binds it by under 0.01 eV. No negative state was found to be stable in the gap.", "Counting from the valence-band top, the study from r²SCAN's energies, in the same gap, has (+1/0) shallow, under 0.01 eV from the conduction-band bottom by a hydrogen-like model.", "At a charge of +1, it has 3 Ga at 2.64 Å, 1 Al at 2.70 Å and 6 As at 2.82 to 2.88 Å.", "In HSE06 some of the charge is in a band at a charge of 0, so that state is left out.", "The defect's own relaxation in HSE06 gained 0.00 eV at +1.", "These further numbers aren't settled. A state at a charge of 0 isn't counted, since some of the charge is in a band. If it is counted, then by HSE06's own states, at +1 and 0, (+1/0) lies 0.28 eV inside the conduction band. The energy of so spread an electron depends on the cell. At its one k-point, the perfect crystal's lowest empty level lies 0.60 eV above the conduction-band bottom, and the electron gains up to 0.12 eV by exchange with itself.", "A shallow level's depth isn't the hybrid's own, since the model takes the mass and permittivity that the study in r²SCAN used."], "on DD-RSH-CAM": ["Our DFT code then relaxed the perfect cell and two of the defect's structures in DD-RSH-CAM, on the same lattice. The perfect cell's atoms moved by up to 0.01 Å, which gained 0.01 eV, and the defect's structures were given the same moves beforehand. The valence-band top and the gap of 1.89 eV are DD-RSH-CAM's by our DFT code for the crystal's own cell, whose atoms were relaxed likewise, but on a k-mesh and with its symmetry kept. That widened the gap by 0.01 eV. DD-RSH-CAM's share of exact exchange falls from 100% at short range to 9% at long range, which is the inverse of the crystal's electronic permittivity, and is half way between at 0.4 Å.", "At each structure's end our DFT code searched for a lower electronic state, with the net spin free. The atoms were held in that search, so it can miss a state that is lower only once they have moved. For the states that count it found none more than 0.03 eV lower.", "With r²SCAN, VASP also relaxed the states that are stable or nearly so in a larger supercell, of 96 atoms whose images lie 13.9 Å apart, and corrected them likewise. That changed their energies by 0.00 eV at +1. In that cell they and the perfect crystal were last relaxed with four k-points in place of one, which by itself changed their energies by up to 0.01 eV. DD-RSH-CAM wasn't run in that cell, and its energies at those charges are given the same changes. Any other charge takes the change of the nearest one that was repeated.", "As the Fermi level rises through the gap, the defect's charge goes from +1 to 0. (+1/0) is shallow: no deeper state of its electron was found, and a hydrogen-like model with a calculated band mass of 0.099 free-electron masses binds it by under 0.01 eV. No negative state was found to be stable in the gap.", "Counting from the valence-band top, the study from r²SCAN's energies, in HSE06's gap of 1.7 eV, has (+1/0) shallow, under 0.01 eV from the conduction-band bottom by a hydrogen-like model.", "At a charge of +1, it has 3 Ga at 2.64 Å, 1 Al at 2.69 Å and 6 As at 2.83 to 2.87 Å.", "In DD-RSH-CAM some of the charge is in a band at a charge of 0, so that state is left out.", "The defect's own relaxation in DD-RSH-CAM gained 0.00 eV at +1.", "These further numbers aren't settled. A state at a charge of 0 isn't counted, since some of the charge is in a band. If it is counted, then by DD-RSH-CAM's own states, at +1 and 0, (+1/0) lies 0.04 eV inside the conduction band. The energy of so spread an electron depends on the cell. At its one k-point, the perfect crystal's lowest empty level lies 0.42 eV above the conduction-band bottom, and the electron gains up to 0.17 eV by exchange with itself.", "A shallow level's depth isn't the hybrid's own, since the model takes the mass and permittivity that the study in r²SCAN used."]}, "run_times": ["HSE06 single point, with a search for lower states, in our DFT code (48 atoms): 113 s on 8 vCPUs (AMD EPYC).", "HSE06 relaxation, with a search for lower states, in our DFT code, 3 runs (48 to 49 atoms): 70 to 385 s each on 8 vCPUs (AMD EPYC, Intel Xeon).", "HSE06 band edges of the host in our DFT code (8 atoms): 5 s on 16 vCPUs (AMD EPYC).", "HSE06 relaxation of the host's own cell in our DFT code (8 atoms): 14 s on 8 vCPUs (AMD EPYC).", "HSE06 band edges of the host in our DFT code (8 atoms): 12 s on 8 vCPUs (AMD EPYC).", "DD-RSH-CAM single point, with a search for lower states, in our DFT code (48 atoms): 141 s on 8 vCPUs (AMD EPYC).", "DD-RSH-CAM relaxation, with a search for lower states, in our DFT code, 3 runs (48 to 49 atoms): 105 to 300 s each on 8 vCPUs (AMD EPYC).", "DD-RSH-CAM band edges of the host in our DFT code (8 atoms): 8 s on 16 vCPUs (AMD EPYC).", "DD-RSH-CAM relaxation of the host's own cell in our DFT code (8 atoms): 29 s on 8 vCPUs (Intel Xeon).", "DD-RSH-CAM band edges of the host in our DFT code (8 atoms): 76 s on 8 vCPUs (Intel Xeon).", "HSE06 single point of a reference in our DFT code (1 atoms): 14 s on 8 vCPUs (AMD EPYC).", "r²SCAN single point, with a search for lower states, in our DFT code, 2 runs (48 to 49 atoms): 27 to 30 s each on 8 vCPUs (AMD EPYC).", "r²SCAN single point of a reference in our DFT code (1 atoms): 5 s on 8 vCPUs (Intel Xeon)."]}